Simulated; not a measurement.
{"formula": "SrFeGa3", "space_group": "Pm-3m", "property": "magnetic moments under pressure", "method": {"name": "r²SCAN, from cells of slightly less and more volume with the shape and atoms relaxed, at 0 K", "program": "dft", "known_error": "In our tests of r²SCAN on three strongly magnetic metals, the net moment's fall with pressure was within 12% of the measured one in two of them, but three times too small in YFe₂, and in 29 crystals whose d ln m/d ln V was 1 or more, another meta-GGA found no magnetic order in half, and typically differed by a factor of two in the rest."}, "notes": ["The remaining notes are on the crystal's structure and ground state.", "r²SCAN puts the magnetic metals Cr, Fe and Co too low in energy beside many of their compounds, so one that has been made can seem unstable, most of all where that element is among its competing phases.", "r²SCAN can give a metal moments that are too large, or that the real one lacks, and can choose the wrong order."], "structure": {"cell": {"a": 4.655}, "sites": [["Sr", "1a", 0, 0, 0], ["Fe", "1b", 0.5, 0.5, 0.5], ["Ga", "3c", 0, 0.5, 0.5]], "relaxed_in": "r²SCAN", "starting_structure": "a calculated one from the Alexandria database"}, "values": {"log_moment_slope_with_log_volume": 1.64, "hydrostatic_bulk_modulus_GPa": 66.1}, "ground_state": {"method": "r²SCAN", "program": "dft", "energy_above_hull_meV_per_atom": 154, "magnetic_order": "antiferromagnetic"}, "notes_on_the_results": {"notes": ["With 2% less and more volume (steps of 0.02 in ln V), and the shape and atoms relaxed, in the same magnetic order, the pressure changes by +1.38 and −1.26 GPa, which is a bulk modulus of 66.1 GPa.", "The integral of the spin density's size, which is 0.50 μB per atom, changes by −3.35% when squeezed and by +3.19% when stretched, so d ln m/d ln V is 1.64."]}, "run_times": {"this_property": ["r²SCAN relaxation in a fixed cell, 3 runs (10 atoms, 432 k-points, spin-polarised, 1 step): 9 to 17 s each on 16 vCPUs (Intel Xeon), summing to 42 s."]}}